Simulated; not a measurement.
{"formula": "Ba2SiS4", "space_group": "Pnma", "property": "Seebeck coefficient against doping and temperature", "of": {"carriers": "holes"}, "method": {"name": "Boltzmann equation at a constant relaxation time, on HSE06's bands with spin–orbit coupling, as our own script fitted them to its levels and r²SCAN's", "program": "The DFT code and BoltzTraP2 26.3.1", "known_error": "In our only tests with gaps over 1 eV in r²SCAN, on three oxides and TiCoSb, whose gaps reach 2.2 eV, it fell short of all 14 measured coefficients, typically by a third. Our checks add no k-points between the lines that a note describes, so a value can occasionally be off by several times what they show, above all where many bands cross near an edge, as in a supercell."}, "notes": ["Each mass is that of one parabolic band with as many holes and the same conductivity or Seebeck coefficient.", "The values without an axis are for grains of all orientations side by side.", "While one sign of carrier conducts, the coefficient depends on how the relaxation time changes with energy, and not on its length. The second set of values has scattering in proportion to the density of states, which in doped crystals missed measurements by more, nearly always falling short, and sometimes had the wrong sign.", "The highest power factor is sought among the dopings of 10¹⁷ to 10²¹ per cm³ that give the coefficient the carriers' own sign, and leave the Fermi level within 0.5 eV of the gap.", "Doping only moves the Fermi level in the static crystal's bands, which is crude at 10²¹ per cm³. Phonon drag and polarons are left out, and whether the crystal can be so doped or so heated isn't calculated.", "The remaining notes are on the crystal's structure and ground state.", "The gap in r²SCAN+rVV10 is typically 20 to 30% too narrow, by our tests."], "values": {"net_doping_per_cm3": [1e+18, 1e+19, 1e+20, 1e+21], "seebeck_coefficient_microvolt_per_K": {"300 K": [671, 473, 279, 100], "600 K": [741, 543, 345, 150], "900 K": [774, 576, 377, 179]}, "seebeck_coefficient_with_scattering_by_density_of_states_microvolt_per_K": {"300 K": [615, 418, 230, 81], "600 K": [708, 510, 313, 127], "900 K": [746, 548, 350, 154]}, "seebeck_coefficient_by_axis_microvolt_per_K": {"a": {"300 K": [674, 476, 279, 93], "600 K": [737, 538, 340, 145], "900 K": [769, 571, 372, 175]}, "b": {"300 K": [671, 473, 281, 113], "600 K": [753, 555, 357, 163], "900 K": [787, 588, 390, 192]}, "c": {"300 K": [670, 472, 276, 93], "600 K": [732, 534, 335, 138], "900 K": [762, 563, 365, 165]}}, "conductivity_over_relaxation_time_1e18_per_ohm_m_s": {"300 K": [0.021, 0.21, 2.1, 19], "600 K": [0.018, 0.18, 1.8, 17], "900 K": [0.016, 0.16, 1.5, 14]}, "conductivity_over_relaxation_time_by_axis_1e18_per_ohm_m_s": {"a": {"300 K": [0.016, 0.16, 1.6, 14], "600 K": [0.013, 0.13, 1.3, 12], "900 K": [0.011, 0.11, 1.1, 10]}, "b": {"300 K": [0.023, 0.23, 2.3, 22], "600 K": [0.021, 0.21, 2.1, 21], "900 K": [0.019, 0.19, 1.9, 18]}, "c": {"300 K": [0.024, 0.24, 2.4, 21], "600 K": [0.02, 0.2, 2.0, 18], "900 K": [0.016, 0.16, 1.6, 14]}}, "fermi_level_below_the_valence_band_top_eV": {"300 K": [-0.13, -0.07, -0.01, 0.08], "600 K": [-0.33, -0.21, -0.09, 0.06], "900 K": [-0.54, -0.36, -0.18, 0.02]}, "conductivity_mass_in_electron_masses": {"300 K": [1.3, 1.3, 1.4, 1.5], "600 K": [1.5, 1.5, 1.6, 1.7], "900 K": [1.8, 1.8, 1.8, 2.0]}, "seebeck_mass_in_electron_masses": {"300 K": [4.0, 4.0, 4.0, 3.6], "600 K": [3.4, 3.4, 3.4, 3.1], "900 K": [2.9, 2.9, 2.9, 2.7]}, "highest_power_factor_over_relaxation_time_1e10_W_per_m_K2_s": {"300 K": 23, "600 K": 39, "900 K": 46}, "doping_at_that_power_factor_per_cm3": {"300 K": 4e+20, "600 K": 7e+20, "900 K": 9e+20}, "seebeck_coefficient_at_that_power_factor_microvolt_per_K": {"300 K": 159, "600 K": 179, "900 K": 186}, "gap_of_these_bands_eV": 4.08}, "structure": {"cell": {"a": 8.924, "b": 6.758, "c": 12.035}, "sites": [["Ba", "4c", 0.0204, 0.25, 0.1709], ["Ba", "4c", 0.367, 0.25, 0.911], ["Si", "4c", 0.2677, 0.25, 0.5759], ["S", "4c", 0.003, 0.25, 0.9024], ["S", "4c", 0.1911, 0.25, 0.409], ["S", "8d", 0.1747, 0.5058, 0.6475]], "relaxed_in": "r²SCAN+rVV10", "starting_structure": "a calculated one from the Materials Project"}, "ground_state": {"method": "r²SCAN+rVV10", "program": "dft", "energy_above_hull_meV_per_atom": 0, "magnetic_order": "none"}, "notes_on_the_results": {"notes": ["The bands are r²SCAN's, corrected by a fit to HSE06's own levels at 35 k-points. Near the edges the fit misses a point that is left out of it by about 5 meV, on average.", "The bands have a gap of 4.08 eV, against a gap of 3.54 eV in r²SCAN with spin–orbit coupling.", "The sums count the calculated bands' states within 1.2 eV of the band edges, with BoltzTraP2's limit on the Fermi function's argument (fd._FD_XMAX) set to 60. For the second set, our script finds the mean squared velocity at each energy in bins of 0.005 meV, on up to eight randomly shifted k-meshes.", "BoltzTraP2 interpolated the bands from 657 k-points that symmetry leaves distinct, and misses further points near the edges by about 1 meV. The crystal's lattice planes lie up to 12.0 Å apart, so each k-point near a band edge was put on a line of 16 across the zone, at right angles to those planes. As a check, the sums were repeated with lines of half as many, and with a Fourier series that is smoother from one line to the next, each time with other random shifts. That changes the given tables of Seebeck coefficients and conductivities by 2% or less, with a coefficient's size taken as at least 86 μV/K and at most 500."]}, "run_times": {"this_property": ["r²SCAN single point (28 atoms, 18 k-points): 14 s on 4 vCPUs (AMD EPYC).", "r²SCAN single point (28 atoms, 48 k-points): 10 s on 16 vCPUs (AMD EPYC).", "r²SCAN single point with band energies, 3 runs (28 atoms, 18 k-points): from 9 s (bands at 27 k-points) to 18 s (bands at 45 k-points) on 16 vCPUs (AMD EPYC), summing to 38 s.", "r²SCAN+SOC single point with band energies, 7 runs (28 atoms, 18 k-points): from 19 s (bands at 3 k-points) to 1.8 min (bands at 43 k-points) on 16 vCPUs (AMD EPYC), summing to 7.5 min.", "Gaussian-process model of a hybrid's correction to the bands, 3 runs: 2 s each on 4 vCPUs (AMD EPYC), summing to 6 s.", "HSE06+SOC single point with band energies, 5 runs (28 atoms, 8 k-points, bands at 6 k-points, light settings): 1.9 to 2.5 min each on 32 vCPUs (AMD EPYC), summing to 11 min.", "r²SCAN+SOC single point with band energies, 7 runs (28 atoms, 18 k-points, bands at 68 k-points): 2.2 to 8.5 min each on 16 vCPUs (Intel Xeon), summing to 30 min.", "BoltzTraP2, band interpolation and Boltzmann transport, 3 runs (28 atoms, 34 bands): from 26 s (343 irreducible k-points) to 29 s (657 irreducible k-points) on 4 vCPUs, summing to 83 s.", "Together these used 16 vCPU-hours."]}}